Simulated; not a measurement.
{"formula": "La6ZnSn2", "space_group": "P-62m", "property": "a calculation that gave no result", "of": {"calculation": "magnetocrystalline anisotropy", "settings": {"functional": "r2SCAN", "self-consistent": false}}, "method": {"name": "magnetocrystalline anisotropy, for the crystal as relaxed in r²SCAN", "program": "dft"}, "notes": ["The remaining notes are on the crystal's structure and ground state.", "r²SCAN can give a metal moments that are too large, or that the real one lacks, and can choose the wrong order."], "caution": "The crystal's structure or ground state is in some doubt; see the notes after the results.", "structure": {"cell": {"a": 8.377, "c": 4.795}, "sites": [["La", "3f", 0.4378, 0, 0], ["La", "3g", 0.7802, 0, 0.5], ["Zn", "1a", 0, 0, 0], ["Sn", "2d", "1/3", "2/3", 0.5]], "relaxed_in": "r²SCAN", "starting_structure": "a calculated one from the Alexandria database"}, "ground_state": {"method": "r²SCAN", "program": "dft", "energy_above_hull_meV_per_atom": 6, "magnetic_order": "ferromagnetic"}, "notes_on_the_results": {"notes": ["The anisotropy is not settled, since the spins' response to spin–orbit coupling could not be solved.", "The remaining notes are on the crystal's structure and ground state.", "Started from a learned potential's guess instead, DFT relaxes the crystal into another form, with space group P-62m and 33.15 Å³ per atom, which is 4 meV per atom lower."]}, "run_times": {"this_calculation": ["r²SCAN single point with force-theorem magnetic anisotropy, stopped by an error (9 atoms, 200 k-points, spin-polarised): 78 s on 16 vCPUs (AMD EPYC)."]}}